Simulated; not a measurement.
{"formula": "SrCa5P4", "space_group": "C2/m", "property": "effective masses", "method": {"name": "r²SCAN+rVV10 without spin–orbit coupling or phonons, as the bare bands' conductivity masses, averaged over each edge's carriers at 300 K", "program": "Our DFT code and BoltzTraP2 26.3.1", "known_error": "In our tests against HSE06 with spin–orbit coupling, r²SCAN's mean masses were 8% off for the electrons of 12 semiconductors and 13% off for the holes of nine, which were mostly too light."}, "notes": ["A carrier's mass is the harmonic mean over directions.", "The distance to the next band is the least at one k-point, among the states within 0.1 eV of the edge.", "Coordinates of k are in the reciprocal axes of the conventional cell."], "caution": "The crystal's structure or ground state is in some doubt; see the notes after the results.", "structure": {"cell": {"a": 16.436, "b": 4.583, "c": 7.246, "beta": 95.22}, "sites": [["Sr", "2a", 0, 0, 0], ["Ca", "2c", 0, 0, 0.5], ["Ca", "4i", 0.3286, 0, 0.0065], ["Ca", "4i", 0.341, 0, 0.5245], ["P", "4i", 0.1909, 0, 0.2435], ["P", "4i", 0.463, 0, 0.2608]], "relaxed_in": "r²SCAN+rVV10", "starting_structure": "a calculated one from the Alexandria database"}, "values": {"electron_mass_mₑ": 0.75, "electron_masses_by_direction_mₑ": {"at 12° from a": 0.59, "along b": 0.72, "at 12° from the normal to the ab plane": 1.1}, "electron_density_of_states_mass_mₑ": 1.2, "effective_density_of_conduction_states_at_300_K_per_cm3": 3.3e+19, "conduction_bottom_at": "near k = (1, 0.39, 0)", "distance_to_the_next_conduction_band_eV": 0.61, "hole_mass_mₑ": 0.76, "hole_masses_by_direction_mₑ": {"at 2° from c": 0.36, "along b": 0.98, "at 2° from the normal to the bc plane": 7.7}, "hole_density_of_states_mass_mₑ": 1.2, "effective_density_of_valence_states_at_300_K_per_cm3": 3.3e+19, "valence_top_at": "zone-boundary point k = (1, 0, 0)", "distance_to_the_next_valence_band_eV": 0.73}, "ground_state": {"method": "r²SCAN+rVV10", "program": "our DFT code", "energy_above_hull_meV_per_atom": 85, "magnetic_order": "none"}, "repeats": [{"of": "a calculation of effective masses", "report": ["Carrier masses, on the structure that our DFT code relaxed, by BoltzTraP2 on VASP's bands in r²SCAN+rVV10 without spin–orbit coupling, whose gap is 0.80 eV. They are averaged over the carriers in all of a band edge's valleys at 300 K, with one relaxation time. Below, k is in the reciprocal axes of the conventional cell.", "Electrons, whose edge lies at a point near k = (1, 0.39, 0): 0.59 mₑ at 12° from a, 0.72 along b and 1.12 at 12° from the normal to the ab plane, with a harmonic mean of 0.75. Their density-of-states mass, with all bands and valleys, is 1.19 mₑ. At the edge's own wavevector, the next band lies 0.79 eV higher. Among the states within 0.1 eV of the edge, that vertical distance falls to about 0.60 eV.", "Holes, whose edge lies at the zone-boundary point k = (1, 0, 0): 0.36 mₑ at 2° from c, 0.99 along b and 7.80 at 2° from the normal to the bc plane, with a harmonic mean of 0.76. Their density-of-states mass, with all bands and valleys, is 1.20 mₑ. At the edge's own wavevector, the next band lies 0.82 eV lower. Among the states within 0.1 eV of the edge, that vertical distance falls to about 0.73 eV.", "Each run chooses its own uniform k-mesh, which here has 200 points, so part of any difference from another run may be the mesh's."], "run_times": {"this_calculation": ["BoltzTraP2, band interpolation and Boltzmann transport (10 atoms, 3 bands, 664 irreducible k-points): 22 s on 4 vCPUs (AMD EPYC)."]}}], "notes_on_the_results": {"notes": ["The remaining notes are on the crystal's structure and ground state.", "At its size, the gap in r²SCAN+rVV10 is typically 20 to 40% too narrow, by our tests, and can be under half the real one."]}, "run_times": {"this_property": ["Our DFT code, r²SCAN+rVV10 single point with band energies, 6 runs (10 atoms, 120 k-points): from 7 s (bands at 58 k-points) to 16 s (bands at 267 k-points) on 16 vCPUs, summing to 66 s.", "BoltzTraP2, band interpolation and Boltzmann transport (10 atoms, 3 bands, 664 irreducible k-points): 22 s on 4 vCPUs (AMD EPYC).", "Together these used 19 vCPU-minutes."]}}